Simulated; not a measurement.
{"series": "Pt(CH3C(O)CHC(CH2)O)*, on the clean faces of conductors", "what_changes": "the face", "about": "These values are gathered from the members' own records, and the series may have further members that aren't given here. A pair of members is compared in the methods that have both. The methods disagree on it if two put it in opposite orders, each by more than any stated margin, and it's otherwise too close to tell if one is within that margin. Signs are counted likewise. A percentage is null where the mean size is within the margin. Agreement between methods doesn't show that they're right.", "quantities": [{"quantity": "the energy of Pt(solid) + 5 CH4(g) + 2 H2O(g) → Pt(CH3C(O)CHC(CH2)O)* + 9 H2(g), in eV", "methods_and_checks": ["Plane-wave PAW DFT. rev-vdW-DF2 made the structures and vibrations, from starts that learned potentials proposed, and r²SCAN+rVV10, optB88-vdW and RPBE are single points on those structures. optB88-vdW is close kin to rev-vdW-DF2, so their agreement shows little, and RPBE has no dispersion, so it binds large fragments too weakly. A star marks what is adsorbed. Each fragment is alone in its cell on a clean face, where a film that grows is crowded and rough. Energies are electronic, with no zero-point energy unless they say so. Against 9 binding energies of H, O and small molecules on Ru, Rh and Ir, derived from measurements, the mean absolute error was 0.33 eV (29% of the mean size) in rev-vdW-DF2, 0.49 (43%) in r²SCAN+rVV10, 0.33 (29%) in optB88-vdW and 0.29 (25%) in RPBE. In rev-vdW-DF2, all of them were too strong. RPBE's error is mostly that of NH₃ and two alkanes, which it binds too weakly or not at all. In rev-vdW-DF2, 7 differences between them of over 0.2 eV (0.61 on average) were 25% off, and 100% had the right sign. So rev-vdW-DF2 missed our pass mark (0.2 eV and 25%, with differences under 50% off and 85% right in sign). Trends between faces are barely tested. No measured case had a halogen, a precursor or a large ligand, or was on Mo or a compound. In all 26 whole reactions that were checked against tabulated enthalpies (of metal halides, carbonyls and RuO₄), all four methods put the way from the gaseous precursor to the film too far uphill, by a mean 1.6 to 1.9 eV a molecule (47% to 57% of the mean size). Their spread doesn't show this error, and how it's shared among the steps is unknown."], "members": [{"member": "Pt(111)", "rev-vdW-DF2": 5.64, "r²SCAN+rVV10": 5.98, "optB88-vdW": 5.42, "RPBE": 7.92}, {"member": "PtSi(011)", "rev-vdW-DF2": 4.09, "r²SCAN+rVV10": 4.35, "optB88-vdW": 3.88, "RPBE": 5.93}], "agreement": {"margin": 0.05, "all methods but RPBE": {"on_each_member's_sign": {"agree": 2, "disagree": 0}, "on_each_pair's_order": {"agree": 1, "disagree": 0}}, "all methods": {"on_each_member's_sign": {"agree": 2, "disagree": 0}, "on_each_pair's_order": {"agree": 1, "disagree": 0}}, "r²SCAN+rVV10 against rev-vdW-DF2": {"on_each_member's_sign": {"agree": 2, "disagree": 0}, "on_each_pair's_order": {"agree": 1, "disagree": 0}, "mean_difference": 0.3, "mean_absolute_difference_as_percent_of_the_mean_size": 6.2, "mean_absolute_difference_in_changes_between_members_as_percent_of_their_mean_size": 5.2}, "optB88-vdW against rev-vdW-DF2": {"on_each_member's_sign": {"agree": 2, "disagree": 0}, "on_each_pair's_order": {"agree": 1, "disagree": 0}, "mean_difference": -0.215, "mean_absolute_difference_as_percent_of_the_mean_size": 4.4, "mean_absolute_difference_in_changes_between_members_as_percent_of_their_mean_size": 0.6}, "RPBE against rev-vdW-DF2": {"on_each_member's_sign": {"agree": 2, "disagree": 0}, "on_each_pair's_order": {"agree": 1, "disagree": 0}, "mean_difference": 2.06, "mean_absolute_difference_as_percent_of_the_mean_size": 42.3, "mean_absolute_difference_in_changes_between_members_as_percent_of_their_mean_size": 28.4}}}]}